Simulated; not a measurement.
{"step": "CH3NC(CH3)NCH* → CH3NC(CH3)NC* + H*", "face": "Ir(111)", "about": "Part of a network of reactions for the thermal atomic layer deposition of Ir on itself. The slab was cut from the crystal at rev-vdW-DF2's lattice (a = 3.859 Å), and is 11.1 Å thick, with its lowest 67% of atoms held. In rev-vdW-DF2's tests of this slab with Cl, CO and an adatom, a finer k-mesh than the energies' moved an energy of adsorption by up to 0.02 eV (1.0%), a wider cell (where the site was the same) by 0.05 eV (2.3%), and more held layers by 0.06 eV (2.9%), where the percentages are of those energies' mean size.", "method": "Plane-wave PAW DFT in our DFT code. rev-vdW-DF2 made the structures and vibrations, from starts that learned potentials proposed, and r²SCAN+rVV10, optB88-vdW and RPBE are single points on those structures. optB88-vdW is close kin to rev-vdW-DF2, so their agreement shows little, and RPBE has no dispersion, so it binds large fragments too weakly. A star marks what is adsorbed. Each fragment is alone in its cell on a clean face, where a film that grows is crowded and rough. Energies are electronic, with no zero-point energy unless they say so. The slab is Ir96, with its lowest 64 atoms held, in a cell of 1.03 nm² by 30 Å, with a dipole correction. Its k-mesh is 2×2 shifted for structures and 3×3 shifted for energies, which are extrapolated from a Gaussian smearing of 0.2 eV. Each energy had a search for lower electronic states. rev-vdW-DF2's also tested for a magnet, and the other methods have spin only where it found one. Wavenumbers are with the slab held still, so by the reduced mass the stretch of a bond to one of its atoms is too low, by up to about half where that atom is much the lighter. Reactants and products are each at their lowest found, and apart, from runs that aren't among those timed here. Atoms count as bonded within 1.22 times the sum of their covalent radii plus 0.1 Å, and hollows of different stacking aren't told apart.", "search": "The learned potential PET-MAD began 18 scans and 40 guesses with the bonds half made, and refined the lowest, which it also tried at 24 other places. Another learned potential climbed from 32 copies of the lowest tops. DFT tried 3 of the lowest paths, and a lower one may exist. Moves between sites and conformers are taken to be faster than the step. One calculator jumped between all these structures, which is the likely cause of any warning on its trajectory's energy.", "known_errors": ["Against 15 barriers of small molecules on Ru, Rh, Ir and NiAl, derived from measurements (three are those of functionals that match molecular beams, one of them RPBE), the mean absolute error was 0.41 eV (46% of the mean size) in rev-vdW-DF2, 0.50 (55%) in r²SCAN+rVV10, 0.35 (39%) in optB88-vdW and 0.16 (18%) in RPBE. On average rev-vdW-DF2 put the 7 from the gas 0.56 eV (77%) too low, the 5 splittings on the surface 0.29 eV (31%) too low and the 3 recombinations 0.28 eV (22%) too high. In rev-vdW-DF2, 29 differences between them of over 0.2 eV (0.87 on average) were 58% off, and 86% had the right sign. So rev-vdW-DF2 missed our pass mark (0.2 eV and 25%, with differences under 50% off and 85% right in sign). RPBE met it. Trends between faces are barely tested. No measured case had a halogen, a precursor or a large ligand, or was on Mo or a silicide.", "A random 162 steps were searched again on PET-MAD alone, about three times as hard and from another seed. In rev-vdW-DF2 its top was over 0.1 eV lower (about 14% of a typical barrier) in 24, and that much higher in 11. Only 10 of the lower ones were converged saddles that lead to the products, and those were at most 0.5 eV lower.", "As a test of the program alone, VASP made r²SCAN+rVV10 single points on the same structures for 1099 steps of smaller fragments without spin. Its barriers differed from our DFT code's by a mean 0.004 eV (0.6% of their mean size), and by at most 0.03."], "outcome": "The top is a saddle that was converged on DFT's forces, with a negative curvature along its mode. DFT relaxations from its two sides gave the structures before and after it. Those could stop at 0.05 eV/Å, so either may be a shelf and no true minimum.", "top_above_the_reactants_eV": {"rev-vdW-DF2": 0.82, "r²SCAN+rVV10": 0.75, "optB88-vdW": 0.86, "RPBE": 0.76, "range": "0.11 eV, 14% of their mean size (0.11 eV without RPBE)"}, "reaction_energy_eV": {"rev-vdW-DF2": -0.1, "r²SCAN+rVV10": -0.14, "optB88-vdW": -0.11, "RPBE": -0.3, "range": "0.20 eV, 123% of their mean size (0.04 eV without RPBE)", "signs": "agree"}, "rates": {"about": "By transition-state theory, at kT/h over the highest in free energy of the top and the two sides, with no tunnelling, diffusion or count of equivalent paths. Where two fragments meet, a constant is per site, and is to be multiplied by both coverages. The adsorbate's atoms vibrate harmonically on a rigid slab, with imaginary modes and those under 50 cm⁻¹ raised to that, which understates the entropy of what is loosely bound.", "°C": [200, 300, 400], "forward": {"rev-vdW-DF2_zero_point_change_to_the_top_eV": -0.13, "rev-vdW-DF2_prefactor_over_the_top_at_300_°C_per_s": "7.7e+12", "log10_rate_constant_per_s": {"rev-vdW-DF2": [5.5, 6.8, 7.8], "r²SCAN+rVV10": [6.3, 7.5, 8.3], "optB88-vdW": [5.0, 6.4, 7.4], "RPBE": [6.1, 7.4, 8.2], "range": [1.3, 1.1, 0.9], "range_without_RPBE": [1.3, 1.1, 0.9]}}, "backward": {"rev-vdW-DF2_zero_point_change_to_the_top_eV": -0.02, "rev-vdW-DF2_prefactor_over_the_top_at_300_°C_per_s": "6.6e+12", "log10_rate_constant_per_s": {"rev-vdW-DF2": [3.2, 4.9, 6.1], "r²SCAN+rVV10": [3.6, 5.2, 6.3], "optB88-vdW": [2.6, 4.4, 5.6], "RPBE": [1.7, 3.6, 5.0], "range": [1.9, 1.6, 1.3], "range_without_RPBE": [1.0, 0.8, 0.7]}}}, "in_rev-vdW-DF2": {"apart": {"CH3NC(CH3)NCH*": "C to 2 Ir; N to 2 Ir; N to 1 Ir", "CH3NC(CH3)NC*": "C to 3 Ir; N to 1 Ir", "H*": "H to 1 Ir"}, "along_the_path": {"before": {"eV_against_the_top_on_the_structures_mesh": -0.75, "parting_C1–H2_Å": 1.1, "bonded": "C to 2 Ir; N to 2 Ir; N to 1 Ir"}, "top": {"eV_against_the_top_on_the_structures_mesh": 0.0, "parting_C1–H2_Å": 1.32, "bonded": "C to 3 Ir; H to 1 Ir; N to 1 Ir (×2)"}, "after": {"eV_against_the_top_on_the_structures_mesh": -0.76, "parting_C1–H2_Å": 2.45, "bonded": "C to 3 Ir; H to 1 Ir; N to 1 Ir"}}, "at_the_top": {"bonds_to_the_slab_Å": {"C1–Ir(s)": [1.99, 2.13, 2.18], "H2–Ir(s)": [1.75], "N3–Ir(s)": [2.14], "N9–Ir(s)": [2.09]}, "own_bonds_Å": {"C1–H2": 1.32, "C1–N3": 1.37, "N3–C4": 1.4, "C4–C5": 1.5, "C4–N9": 1.3, "N9–C10": 1.47}, "bader_charge_e": -0.38, "bader_charges_e": {"C1": 0.1, "N3": -1.01, "C4": 1.01, "C5": 0.03, "N9": -1.08, "C10": 0.31}, "work_function_eV": {"clean": 5.75, "with_it": 4.25}, "d_band_centre_of_the_bonded_atoms_when_clean_eV": -2.13, "largest_move_of_a_slab_atom_Å": 0.14, "wavenumbers_cm-1": "202i 64 85 101 146 151 251 271 295 366 390 493 546 557 582 636 794 849 964 1003 1051 1081 1107 1174 1257 1347 1376 1406 1412 1433 1443 1561 1759 2922 2954 2978 3015 3038 3057", "structure_Å": "C1 0.00 0.00 1.38; H2 0.02 -1.26 1.79; N3 -0.92 0.69 2.12; C4 -0.51 1.84 2.80; C5 -0.39 1.64 4.29; H6 -0.40 0.56 4.50; H7 0.52 2.09 4.69; H8 -1.26 2.08 4.81; N9 -0.25 2.96 2.19; C10 0.02 4.17 2.97; H11 -0.16 4.02 4.04; H12 -0.63 4.98 2.60; H13 1.07 4.47 2.80; Ir(s) -0.11 -1.70 0.10; Ir(s) -1.57 0.79 0.09; Ir(s) 1.34 0.70 0.09; Ir(s) -0.13 3.12 0.11"}}, "run_times": ["a search for a fragment's poses with the learned potential PET-MAD (109 atoms): 762 s on 16 vCPUs (Intel Xeon).", "a search for a step's saddles with the learned potential PET-MAD (109 atoms): 1,873 s on 16 vCPUs (Intel Xeon).", "rev-vdW-DF2 search for a saddle and its ends in our DFT code, with the learned potential PET-MAD choosing the steps, 2 runs (109 atoms): 1,849 to 2,116 s each on 16 vCPUs (Intel Xeon).", "rev-vdW-DF2 relaxation of a slab in our DFT code (96 atoms): 58 s on 16 vCPUs (AMD EPYC).", "rev-vdW-DF2 single point on a slab in our DFT code, with a search for lower electronic states, 3 runs (96 to 109 atoms): 37 to 718 s each on 16 vCPUs (AMD EPYC, Intel Xeon).", "r²SCAN+rVV10 single point on a slab in our DFT code, with a search for lower electronic states, 2 runs (96 to 109 atoms): 276 to 318 s each on 16 vCPUs (AMD EPYC).", "optB88-vdW single point on a slab in our DFT code, with a search for lower electronic states, 2 runs (96 to 109 atoms): 70 to 119 s each on 16 vCPUs (AMD EPYC, Intel Xeon).", "RPBE single point on a slab in our DFT code, with a search for lower electronic states, 2 runs (96 to 109 atoms): 52 to 77 s each on 16 vCPUs (AMD EPYC).", "searches for saddles and their ends with a learned potential, and not DFT (109 atoms): 32 s on one shared H100.", "rev-vdW-DF2 force constants of an adsorbate by finite differences in our DFT code, 3 runs (109 atoms): 588 to 2,140 s each on 16 vCPUs (AMD EPYC, Intel Xeon)."]}